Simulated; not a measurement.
{"formula": "EuPd2P2", "space_group": "I4/mmm", "property": "surface energy and work function", "of": {"face": "(1 0 1)", "terminations": ["Pd, with P at 0.53 Å beneath it as cut", "Eu, with Pd at 0.96 Å beneath it as cut"]}, "method": {"name": "r²SCAN on a slab", "program": "dft", "known_error": "In our r²SCAN tests on four faces of Fe and Ni, work functions were 0.25 to 1.0 eV too low, and Fe's mean surface energy matched measurement; other magnets' are untested."}, "notes": ["The slab was started in the crystal's magnetic order, and no other was tried at the face.", "The surface stress is rough: in our test on one face of a metal, it went from 0.8 to 1.9 N/m with the mesh and the thickness.", "The moments are sizes, for each element's outermost atoms, however deep those lie. Each is within a sphere whose radius is about 0.4 of its atom's shortest bond, so a change in that bond at the face changes the value by that alone.", "The cut breaks 18.0 Eu–P (3.15 Å), 18.0 Eu–Pd (3.22 Å), 9.0 Pd–P (2.49 Å) and 9.0 Pd–Pd (2.95 Å) bonds per nm², for the two new faces together.", "The slab's two sides differ, so its energy and stress are their means, and any pair of numbers is in the order of the terminations.", "The slab is bare and stoichiometric. A learned potential (PET-OMat) chose its cut and starting positions, from which r²SCAN relaxed it, with its middle held. A reconstruction may have been missed, and no other thickness was tried.", "The remaining notes are on the crystal's structure and ground state.", "r²SCAN puts Eu's filled 4f levels too high, which narrows the gap of a compound of divalent Eu or closes it, and its volume can be 5% too small.", "r²SCAN can choose the wrong magnetic order in a metal."], "caution": "The crystal's structure or ground state is in some doubt; see the notes after the results.", "structure": {"cell": {"a": 4.176, "c": 9.816}, "sites": [["Eu", "2a", 0, 0, 0], ["Pd", "4d", 0, 0.5, 0.25], ["P", "4e", 0, 0, 0.3876]], "relaxed_in": "r²SCAN", "starting_structure": "a calculated one from the Materials Project", "slab": {"atoms": 20, "thickness_A": 15.4, "surface_cell": {"a": 4.18, "b": 5.73, "gamma": 111.4}}}, "values": {"mean_surface_energy_J_per_m2": 1.14, "work_function_eV": [4.82, 1.85], "mean_tensile_surface_stress_averaged_over_directions_N_per_m": 1.1, "outer_atoms_move_out_from_slab_middle_A": [{"Pd": -0.35}, {"Eu": -0.19}], "moment_within_spheres_of_topmost_atoms_μB": [{"Eu": 6.64}, {"Eu": 6.82}], "their_moment_within_spheres_in_the_crystal_μB": [{"Eu": 6.72}, {"Eu": 6.72}]}, "ground_state": {"method": "r²SCAN", "program": "dft", "energy_above_hull_meV_per_atom": 0, "magnetic_order": "antiferromagnetic"}, "notes_on_the_results": {"notes": ["Another cut of this face gives 1.11 J/m².", "The remaining notes are on the crystal's structure and ground state.", "Learned potentials relaxed some other structures of this formula and put them higher, and DFT didn't calculate them, so one may still be lower."]}, "run_times": {"this_property": ["The learned potential PET-OMat, first guess at the structure, which DFT may not use (10 atoms): 10 s on 4 vCPUs (AMD EPYC).", "The learned potential PET-OMat, screening and relaxations of candidate slabs, 3 runs (at most 96 atoms): from 43 s (1 face) to 2.9 min (12 faces) on 16 vCPUs (AMD EPYC), summing to 4.5 min.", "r²SCAN relaxation in a fixed cell, 5 runs (spin-polarised, cell with vacuum): from 64 s (30 atoms, 45 k-points, 4 steps) to 4.2 min (60 atoms, 25 k-points, 5 steps) on 16 vCPUs (AMD EPYC), summing to 12 min.", "r²SCAN single point, 10 runs (spin-polarised): from 58 s (10 atoms, 1,274 k-points) to 9.8 min (60 atoms, 49 k-points, cell with vacuum) on 16 vCPUs (AMD EPYC), summing to 26 min.", "Together these used 11 vCPU-hours.", "These runs were for 5 cuts of its faces together."]}}